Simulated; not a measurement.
{"formula": "Nb3Cr3C", "space_group": "Fd-3m", "property": "Seebeck coefficient against doping and temperature", "of": {"carriers": "electrons"}, "method": {"name": "Boltzmann equation at a constant relaxation time, on r²SCAN's bands with spin–orbit coupling", "program": "The DFT code and BoltzTraP2 26.3.1", "known_error": "In our tests on six undoped semimetals at 300 K, it had the wrong sign in four, and missed the measured coefficients by 9 to 177 μV/K. In later tests with the DFT code on ScAs and WSi₂, whose bands overlap by over 1 eV, it had the right signs, and missed their small coefficients by up to 7 μV/K. Our only test on a doped crystal whose bands overlap by over 0.1 eV in r²SCAN was Cu₃SbSe₄, which is really a semiconductor, and there it missed measured coefficients by up to 340 μV/K."}, "notes": ["BoltzTraP2 interpolated the bands from 185 k-points that symmetry leaves distinct, and misses further points near the edges by about 2 meV.", "Each mass is that of one parabolic band with as many electrons and the same conductivity or Seebeck coefficient. Those are of the electrons alone, and count the undoped crystal's own among them.", "While one sign of carrier conducts, the coefficient depends on how the relaxation time changes with energy, and not on its length. The second set of values has scattering in proportion to the density of states, which in doped crystals missed measurements by more, nearly always falling short, and sometimes had the wrong sign. Among undoped semimetals it had the measured sign in CoSi, NbP, NbAs, TaAs and ScAs, but on r²SCAN's bands not in Fe₂VAl.", "Doping only moves the Fermi level in the static crystal's bands, which is crude at 10²¹ per cm³. Phonon drag and polarons are left out, and whether the crystal can be so doped or so heated isn't calculated.", "The remaining notes are on the crystal's structure and ground state.", "r²SCAN puts the magnetic metals Cr, Fe and Co too low in energy beside many of their compounds, so one that has been made can seem unstable, most of all where that element is among its competing phases."], "caution": "Some of these results are doubtful; see the notes after them.", "structure": {"origin_choice": 2, "cell": {"a": 11.498}, "sites": [["Nb", "48f", 0.4326, 0.125, 0.125], ["Cr", "16c", 0, 0, 0], ["Cr", "32e", 0.2034, 0.2034, 0.2034], ["C", "16d", 0.5, 0.5, 0.5]], "relaxed_in": "r²SCAN", "starting_structure": "a calculated one from the Materials Project"}, "values": {"net_doping_per_cm3": [1e+18, 1e+19, 1e+20, 1e+21], "seebeck_coefficient_microvolt_per_K": {"300 K": [-9, -9, -16, -40], "600 K": [-17, -17, -19, -37], "900 K": [-17, -17, -18, -29]}, "seebeck_coefficient_with_scattering_by_density_of_states_microvolt_per_K": {"300 K": [-14, -14, -8, 37], "600 K": [-10, -10, -7, 20], "900 K": [-9, -9, -8, 7]}, "conductivity_over_relaxation_time_1e18_per_ohm_m_s": {"300 K": [23, 23, 24, 33], "600 K": [28, 28, 28, 31], "900 K": [32, 32, 32, 33]}, "undoped_seebeck_coefficient_microvolt_per_K": {"300 K": -9, "600 K": -17, "900 K": -17}, "undoped_seebeck_coefficient_with_scattering_by_density_of_states_microvolt_per_K": {"300 K": -14, "600 K": -10, "900 K": -9}, "undoped_conductivity_over_relaxation_time_1e18_per_ohm_m_s": {"300 K": 23, "600 K": 28, "900 K": 32}, "undoped_carriers_of_each_sign_per_cm3": {"300 K": 2.6e+20, "600 K": 6.3e+20, "900 K": 1.3e+21}, "fermi_level_above_the_conduction_band_bottom_eV": {"300 K": [0.31, 0.31, 0.32, 0.39], "600 K": [0.3, 0.3, 0.31, 0.35], "900 K": [0.29, 0.29, 0.3, 0.33]}, "conductivity_mass_in_electron_masses": {"300 K": [0.54, 0.55, 0.57, 0.95], "600 K": [1.1, 1.1, 1.1, 1.5], "900 K": [2.1, 2.1, 2.1, 2.4]}, "seebeck_mass_in_electron_masses": {"300 K": [1.2, 1.2, 1.3, 1.9], "600 K": [1.6, 1.6, 1.7, 2.0], "900 K": [2.1, 2.1, 2.1, 2.2]}, "highest_power_factor_over_relaxation_time_1e10_W_per_m_K2_s": {"300 K": 5.1, "600 K": 4.3, "900 K": 2.7}, "doping_at_that_power_factor_per_cm3": {"300 K": 1e+21, "600 K": 1e+21, "900 K": 1e+21}, "seebeck_coefficient_at_that_power_factor_microvolt_per_K": {"300 K": -40, "600 K": -37, "900 K": -29}, "overlap_of_these_bands_eV": 0.4}, "ground_state": {"method": "r²SCAN", "program": "dft", "energy_above_hull_meV_per_atom": 139, "magnetic_order": "none"}, "notes_on_the_results": {"notes": ["The undoped crystal's own electrons and holes change the coefficient by 10 μV/K or more up to 10²¹ per cm³ at 300 K, up to 10²¹ at 600 K and up to 10²¹ at 900 K, and the second set's often at heavier doping and lower temperature too. Those values hang on the overlap, and on giving electrons and holes the same relaxation time. r²SCAN can close a real gap. HSE06 gives these bands no gap.", "The bands have an overlap of 0.40 eV, against an overlap of 0.45 eV without spin–orbit coupling. A narrow gap or an overlap can change much with the method, and these results with it.", "Within 0.3 eV of their bottom, the conduction bands have minima at Γ (one valley) and at L (4 valleys, 0.27 eV higher). Valleys with a barrier of under 15 meV between them count as one.", "If the real crystal has a gap, even HSE06 may leave it too narrow or closed, since the structure was relaxed without one, which can move the bonds that set it.", "The undoped values hang on the overlap, and the coefficient above all on the assumption that electrons and holes have the same relaxation time.", "The highest power factor is sought among the dopings of 10¹⁷ to 10²¹ per cm³ that give the coefficient the carriers' own sign, and leave the Fermi level within 0.5 eV of the overlap. At 300, 600 and 900 K it is still rising at one of those limits. At 300, 600 and 900 K its coefficient is under 100 μV/K in size, so the carriers' own conduction of heat would leave a poor thermoelectric."]}, "run_times": {"this_property": ["r²SCAN+SOC single point with band energies, 5 runs (28 atoms, 5×5×5 k-mesh): from 37 s (bands at 10 k-points) to 1.7 min (bands at 65 k-points) on 16 vCPUs (AMD EPYC), summing to 5.8 min.", "BoltzTraP2, band interpolation and Boltzmann transport (28 atoms, 38 bands, 185 irreducible k-points): 12 s on 4 vCPUs (Intel Xeon).", "BoltzTraP2, band interpolation and search for valleys (28 atoms, 38 bands, 185 irreducible k-points): 9 s on 4 vCPUs (Intel Xeon).", "Together these used 94 vCPU-minutes."]}}